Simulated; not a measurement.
{"formula": "Zr2TiIn2", "space_group": "C2/m", "property": "relaxed structure and formation energy", "method": {"name": "r²SCAN", "program": "dft", "known_error": "On alloys and other crystals with few anions or none in our tests, it missed measured formation enthalpies by 0.05 eV per atom and volumes by 1.5% on average. Its competing phases and elements may have used any of our builds. Put on one zero, their energies agreed within 0.13 meV per atom in nine of ten, but about one magnetic run in fifty ended in another state."}, "notes": ["The hull is built from a list of measured and predicted phases of these elements, in the same method. Most of those were relaxed by a learned potential and then loosely by DFT, which in a few left the potential's cell as it was.", "In our tests the cohesive energies of 22 transition metals missed by 0.4 eV per atom on average, and a compound carries its elements' errors in proportion.", "The states at the Fermi level are averaged over about 0.1 eV.", "The formation energy is relative to ω-Zr (lower in r²SCAN than its usual form), ω-Ti (lower in r²SCAN than its usual form) and tetragonal In.", "Our list of phases has no other structure of this formula, so none was compared.", "r²SCAN can give a metal moments that are too large, or that the real one lacks, and can choose the wrong order."], "structure": {"cell": {"a": 10.162, "b": 3.815, "c": 7.304, "beta": 130.69}, "sites": [["Zr", "4i", 0.4094, 0, 0.615], ["Ti", "2a", 0, 0, 0], ["In", "4i", 0.215, 0, 0.8122]], "relaxed_in": "r²SCAN", "before_relaxation": {"source": "a calculated one from the Alexandria database", "space_group": "C2/m", "cell": {"a": 10.16, "b": 3.821, "c": 7.35, "beta": 131.17}, "sites": [["Zr", "4i", 0.4085, 0, 0.6125], ["Ti", "2a", 0, 0, 0], ["In", "4i", 0.215, 0, 0.8116]]}}, "values": {"formation_energy_eV_per_atom": -0.282, "energy_above_hull_meV_per_atom": 73, "cohesive_energy_eV_per_atom": 4.45, "band_gap_eV": 0.0, "states_at_fermi_level_per_eV_per_atom": 0.46, "unenhanced_sommerfeld_coefficient_mJ_per_K2_per_mol_of_atoms": 1.07, "density_g_per_cm3": 7.11, "volume_Å3_per_atom": 21.47, "magnetic_order": "antiferromagnetic", "kind_of_order_is_decided_in_this_method": true, "net_moment_μB_per_formula_unit": 0.0, "dimensions_of_bonding": 3, "is_polar": false, "nearest_neighbours_Å": {"Ti–In": 2.95, "Zr–Ti": 3.0}, "neighbours": {"Zr": "3 Ti (2 at 3.00 and 1 at 3.62 Å), 6 In at 3.09 to 3.35 Å and 3 Zr (2 at 3.14 and 1 at 3.20 Å)", "Ti": "6 In (4 at 2.95 and 2 at 3.25 Å) and 6 Zr (4 at 3.00 and 2 at 3.62 Å)", "In": "3 Ti (2 at 2.95 and 1 at 3.25 Å), 2 In at 3.02 Å and 6 Zr at 3.09 to 3.35 Å"}, "shortest_distances_of_other_pairs_Å": {"Ti–Ti": 3.82}, "lowest_mixture_of_other_formulas": [{"formula": "ZrIn", "space_group": "P4/mmm", "share_of_atoms": 0.467, "formation_energy_eV_per_atom": -0.434, "structure_is_from": "the Materials Project"}, {"formula": "Ti3In", "space_group": "I4/mmm", "share_of_atoms": 0.267, "formation_energy_eV_per_atom": -0.197, "structure_is_from": "the Materials Project"}, {"formula": "Zr5In3", "space_group": "I4/mcm", "share_of_atoms": 0.267, "formation_energy_eV_per_atom": -0.375, "structure_is_by_analogy": true}], "energy_above_that_mixture_meV_per_atom": 73}, "notes_on_the_results": {"notes": ["DFT reaches this structure both by itself and after a learned potential has taken the relaxation's first steps. No distortion of lower symmetry was looked for, except any that an order of spins or orbitals brings, so the crystal may be unstable against one."]}, "run_times": {"relaxation_and_ground_state": ["The learned potential PET-MAD, first guess at the structure, which DFT may not use (5 atoms): 8 s on 4 vCPUs (Intel Xeon).", "r²SCAN single point, 7 runs (5 atoms): from 8 s (81 k-points, spin-polarised) to 26 s (450 k-points, spin-polarised, light settings) on 4 vCPUs (Intel Xeon), summing to 2.3 min.", "r²SCAN single point, 8 runs (spin-polarised): from 9 s (10 atoms, 240 k-points, light settings) to 29 s (10 atoms, 486 k-points) on 16 vCPUs, summing to 2.0 min.", "r²SCAN relaxation, 3 runs (spin-polarised): from 5 s (5 atoms, 144 k-points, 4 steps) to 28 s (10 atoms, 210 k-points, 6 steps) on 16 vCPUs, summing to 56 s.", "r²SCAN single point with band energies (10 atoms, 486 k-points, bands at 562 k-points, spin-polarised): 50 s on 16 vCPUs (AMD EPYC).", "Together these used 70 vCPU-minutes."]}}